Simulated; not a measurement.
{"formula": "C7H7CeN2O8", "space_group": "P-1", "property": "Bader charges", "method": {"name": "r²SCAN+rVV10, with Bader's analysis of the density", "program": "our DFT code", "known_error": "In our tests on over 100 crystals, our DFT code's and VASP's mean charges of an element differed by 0.01 e in the median, and by about 0.3 e at most, in perchlorates, where our DFT code's match a calculation with all the electrons."}, "notes": ["Sites are numbered by element in the order of the structure's list, and are given only where an element's atoms differ by 0.05 e or more.", "A Bader charge is not an oxidation state: in a salt it's usually smaller, and in an alloy it also counts how the atoms share the space.", "Our own script averages the atoms' charges, and gives any maximum of the density on a bond between two like atoms of a non-metal or metalloid to those atoms.", "The remaining notes are on the crystal's structure and ground state.", "r²SCAN leaves the 4f electron of trivalent Ce at the Fermi level, which can make an insulator a metal. A partly filled 4f shell has several states in r²SCAN, and a calculation can end in one that is up to 0.1 eV per atom above the lowest.", "Beside the open 4f shell of trivalent Ce, Eu or Yb, the gap in r²SCAN+rVV10 usually opens at the 4f levels, and was 4 to 8 times too narrow in our tests on five oxides.", "r²SCAN+rVV10 can choose the wrong magnetic order, or give one to a crystal that really has none."], "caution": "The crystal's structure or ground state is in some doubt; see the notes after the results.", "values": {"mean_charges_e": {"Ce": 2.31, "C": 1.07, "O": -1.26, "N": -1.29, "H": 0.41}, "charges_of_unlike_sites_e": {"C1": 1.75, "C2": 1.74, "C3": 0.56, "C4": 0.58, "C5": 0.59, "C6": 0.57, "C7": 1.74, "H1": 0.63, "H2": 0.63, "H3": 0.11, "H4": 0.63, "H5": 0.63, "H6": 0.11, "H7": 0.12}, "mean_basin_volumes_Å3": {"Ce": 16.7, "C": 7.5, "O": 15.8, "N": 13.9, "H": 3.6}}, "structure": {"cell": {"a": 7.821, "b": 8.589, "c": 8.662, "alpha": 115.48, "beta": 100.12, "gamma": 97.42}, "sites": [["Ce", "2i", 0.1641, 0.4202, 0.1755], ["C", "2i", 0.0719, 0.9953, 0.0715], ["C", "2i", 0.1096, 0.345, 0.7503], ["C", "2i", 0.2272, 0.221, 0.7462], ["C", "2i", 0.243, 0.0892, 0.5887], ["C", "2i", 0.4185, 0.1305, 0.9023], ["C", "2i", 0.4337, -0.0024, 0.7445], ["C", "2i", 0.4404, 0.5251, 0.5652], ["O", "2i", 0.0089, 0.3251, 0.6116], ["O", "2i", 0.0554, 0.8504, 0.0775], ["O", "2i", 0.0791, 0.7054, 0.7162], ["O", "2i", 0.1135, 0.467, 0.9026], ["O", "2i", 0.1927, 0.1318, 0.1708], ["O", "2i", 0.2832, 0.5268, 0.5019], ["O", "2i", 0.2978, 0.7279, 0.2512], ["O", "2i", 0.4922, 0.4392, 0.2784], ["N", "2i", 0.3121, 0.2395, 0.9037], ["N", "2i", 0.3441, 0.9756, 0.5881], ["H", "2i", 0.0236, 0.7184, 0.6135], ["H", "2i", 0.1608, 0.6315, 0.667], ["H", "2i", 0.1722, 0.0745, 0.4617], ["H", "2i", 0.226, 0.7768, 0.1864], ["H", "2i", 0.3233, 0.8156, 0.3794], ["H", "2i", 0.4931, 0.1509, 0.0299], ["H", "2i", 0.4782, 0.0902, 0.2554]], "relaxed_in": "r²SCAN+rVV10", "starting_structure": "a measured one from the Crystallography Open Database"}, "ground_state": {"method": "r²SCAN+rVV10", "program": "our DFT code", "energy_above_hull_meV_per_atom": 148, "magnetic_order": "ferromagnetic", "kind_of_order_is_decided_in_this_method": false}, "notes_on_the_results": {"notes": ["The remaining notes are on the crystal's structure and ground state.", "Its volume ends 5% smaller than in the measured structure from which it began. The calculation leaves out thermal and zero-point expansion.", "The magnetic order is undecided, since the lowest states are too close to rank with confidence.", "The magnetic order is in doubt, since the runs that ranked the orders may have filled the orbitals differently."]}, "run_times": {"this_property": ["Our DFT code, r²SCAN+rVV10 single point with Bader charges, with its SCF unconverged (50 atoms, 96 k-points, spin-polarised): 8.8 min on 16 vCPUs (AMD EPYC).", "Our DFT code, r²SCAN+rVV10 single point with Bader charges (50 atoms, 96 k-points, spin-polarised): 6.0 min on 32 vCPUs (AMD EPYC).", "Together these used 5.6 vCPU-hours."]}}